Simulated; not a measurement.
{"fragment": "MoO2(NH)Cl", "formula": "MoHNO2Cl", "face": "β-Mo₂N(001)", "about": "Part of a network of reactions for the thermal atomic layer deposition of Mo2N on itself. The slab was cut from the crystal at rev-vdW-DF2's lattice (a = 4.244, c = 7.987 Å), and is 10.3 Å thick, with its lowest 67% of atoms held and Mo and N outermost. In rev-vdW-DF2 it had the lowest surface energy of 12 endings with the film's own formula, of 8 low-index faces that aren't polar, each in its smallest cell. In rev-vdW-DF2's tests of this slab with Cl, CO and an adatom, a finer k-mesh than the energies' moved an energy of adsorption by up to 0.03 eV (1.3%), a wider cell (where the site was the same) by 0.01 eV (0.4%), and more held layers by 0.01 eV (0.6%), where the percentages are of those energies' mean size. In rev-vdW-DF2 3.5% of the bulk crystal's phonon modes are imaginary, down to 125i cm⁻¹, so it may distort, though this slab didn't. By that functional's static energies this ending would take up more N wherever the film is stable, so a lone fragment here binds to a face that would probably be partly covered. Vibrations are taken on a rigid slab, so by the reduced mass the stretch of a bond to one of its N, other than H's, can be a quarter or more too low. The film is taken to be this form of the crystal, though it may grow in another, or be amorphous.", "method": "Plane-wave PAW DFT. rev-vdW-DF2 made the structures and vibrations, from starts that learned potentials proposed, and r²SCAN+rVV10, optB88-vdW and RPBE are single points on those structures. optB88-vdW is close kin to rev-vdW-DF2, so their agreement shows little, and RPBE has no dispersion, so it binds large fragments too weakly. A star marks what is adsorbed. Each fragment is alone in its cell on a clean face, where a film that grows is crowded and rough. Energies are electronic, with no zero-point energy unless they say so. The slab is Mo72N36, with its lowest 72 atoms held, in a cell of 1.08 nm² by 25 Å, with a dipole correction. Its k-mesh is 2×2 shifted for structures and 3×3 shifted for energies, which are extrapolated from a Gaussian smearing of 0.2 eV. Each energy had a search for lower electronic states. rev-vdW-DF2's also tested for a magnet, and the other methods have spin only where it found one. Free molecules and solids were relaxed in rev-vdW-DF2 too, in cells and meshes of their own, and each method has one cutoff for them and the slab. Atoms count as bonded within 1.22 times the sum of their covalent radii plus 0.1 Å, and hollows of different stacking aren't told apart. Wavenumbers are with the slab held still, so by the reduced mass the stretch of a bond to one of its atoms is too low, by up to about half where that atom is much the lighter.", "search": "The learned potential PET-MAD relaxed 112 starts, which were made by docking it at random sites. It then tried 96 changes to the lowest. Another learned potential relaxed 144 more starts. DFT relaxed 3 of the proposed structures.", "known_errors": ["Against 9 binding energies of H, O and small molecules on Ru, Rh and Ir, derived from measurements, the mean absolute error was 0.33 eV (29% of the mean size) in rev-vdW-DF2, 0.49 (43%) in r²SCAN+rVV10, 0.33 (29%) in optB88-vdW and 0.29 (25%) in RPBE. In rev-vdW-DF2, all of them were too strong. RPBE's error is mostly that of NH₃ and two alkanes, which it binds too weakly or not at all. In rev-vdW-DF2, 7 differences between them of over 0.2 eV (0.61 on average) were 25% off, and 100% had the right sign. So rev-vdW-DF2 missed our pass mark (0.2 eV and 25%, with differences under 50% off and 85% right in sign). Trends between faces are barely tested. No measured case had a halogen, a precursor or a large ligand, or was on Mo or a compound.", "In all 26 whole reactions that were checked against tabulated enthalpies (of metal halides, carbonyls and RuO₄), all four methods put the way from the gaseous precursor to the film too far uphill, by a mean 1.6 to 1.9 eV a molecule (47% to 57% of the mean size). Their spread doesn't show this error, and how it's shared among the steps is unknown.", "A random 75 early fragments were searched again, about three times as hard and from another seed. In rev-vdW-DF2 that found a state over 0.1 eV lower (3% of a mean formation energy) in 6 of them, by at most 0.8 eV. The larger ones among them had had about 50 to 65 starts on PET-MAD, where later ones have 112."], "first_starts_that_became_something_else_on_PET-MAD": {"MoO2(NH)* + Cl*": 51, "MoO2NCl* + H*": 1, "MoHO2N* + Cl*": 1}, "formation_energy_eV": {"reaction": "Mo(solid) + HCl(g) + NH3(g) + 2 H2O(g) → MoO2(NH)Cl* + 3.5 H2(g)", "rev-vdW-DF2": -4.57, "r²SCAN+rVV10": -4.86, "optB88-vdW": -4.93, "RPBE": -2.95, "range": "1.98 eV, 46% of their mean size (0.36 eV without RPBE)", "signs": "agree"}, "in_rev-vdW-DF2": {"bonded": "Mo to 4 Mo; Cl to 1 Mo; N to 1 Mo; O to 1 Mo (×2)", "bonds_to_the_slab_Å": {"Mo1–Mo(s)": [2.71, 2.73, 2.73, 3.02], "Cl2–Mo(s)": [2.46], "N3–Mo(s)": [1.96], "O5–Mo(s)": [1.92], "O6–Mo(s)": [1.98]}, "own_bonds_Å": {"Mo1–Cl2": 2.59, "Mo1–N3": 1.98, "N3–H4": 1.02, "Mo1–O5": 1.94, "Mo1–O6": 1.85}, "bader_charge_e": -1.76, "bader_charges_e": {"Mo1": 1.54, "Cl2": -0.58, "N3": -1.17, "H4": 0.37, "O5": -0.98, "O6": -0.94}, "work_function_eV": {"clean": 4.15, "with_it": 4.53}, "d_band_centre_of_the_bonded_atoms_when_clean_eV": -0.3, "largest_move_of_a_slab_atom_Å": 0.2, "wavenumbers_cm-1": "117 119 144 169 218 234 259 264 316 394 419 485 510 629 669 683 780 3400", "poses_and_their_eV_above_it_on_the_structures_mesh": [["Mo to 4 Mo; Cl to 1 Mo; N to 1 Mo; O to 1 Mo (×2)", 0.0], ["Mo to 4 Mo; Cl to 1 Mo; N to 1 Mo; O to 1 Mo (×2)", 0.02], ["Mo to 4 Mo; Cl to 1 Mo; N to 1 Mo; O to 1 Mo (×2)", 0.16]], "structure_Å": "Mo1 0.00 0.00 1.69; Cl2 1.83 1.77 2.17; N3 -1.19 1.57 1.87; H4 -1.40 2.28 2.57; O5 1.52 -1.20 1.80; O6 -1.30 -1.31 1.72; Mo(s) -1.35 -1.34 -0.26; Mo(s) 1.63 1.61 -0.27; Mo(s) -1.29 1.59 -0.09; Mo(s) 1.58 -1.31 -0.11"}, "doubts": ["Some of these results are doubtful; see the notes after them."], "notes_on_the_results": {"doubts": ["It had the program's warning on its electronic state: density in vacuum."]}, "run_times": ["a search for a fragment's poses with the learned potential PET-MAD (114 atoms): 1,569 s on 16 vCPUs (Intel Xeon).", "relaxations with a learned potential, and not DFT (114 atoms): 22 s on one shared H100.", "rev-vdW-DF2 relaxation of a slab, 4 runs (108 to 114 atoms): 56 to 778 s each on 16 vCPUs (AMD EPYC, Intel Xeon).", "rev-vdW-DF2 single point on a slab, with a search for lower electronic states, 3 runs (108 to 114 atoms): 35 to 2,229 s each on 16 vCPUs (AMD EPYC, Intel Xeon).", "r²SCAN+rVV10 single point on a slab, with a search for lower electronic states, 2 runs (108 to 114 atoms): 332 to 393 s each on 16 vCPUs (AMD EPYC, Intel Xeon).", "optB88-vdW single point on a slab, with a search for lower electronic states, 2 runs (108 to 114 atoms): 247 s each on 16 vCPUs (Intel Xeon).", "RPBE single point on a slab, with a search for lower electronic states, 2 runs (108 to 114 atoms): 74 to 180 s each on 16 vCPUs (AMD EPYC, Intel Xeon).", "rev-vdW-DF2 force constants of an adsorbate by finite differences in the DFT code (114 atoms): 1,714 s on 16 vCPUs (Intel Xeon)."]}